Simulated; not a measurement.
{"material": "amorphous Hf₀.₉Zn₀.₁O₁.₁₆N₀.₅ on 4H-SiC", "family": "amorphous insulators on GaN and silicon carbide", "design": {"channel": "4H-SiC", "host": "Hf", "guest": "Zn", "share": 0.1, "nitrogen": 0.3}, "what": "one periodic stack of partly crystallised Hf₀.₉Zn₀.₁O₁.₁₆N₀.₅ and 4H-SiC(0001), with two interfaces", "formula": "Hf34Zn4C120H24N22O51Si120", "method": "Quenched from the melt with the learned potential PET-MAD, and partly relaxed in r²SCAN with the channel's inner planes held. The barriers use this stack's line-up, HSE06 edges for the channel, and dielectric-dependent PBE0 edges for the vibrating glass. The channel is two mirrored halves, whose backs are capped with hydrogen and face each other across a gap.", "check_against_measurements": {"summary": "Barriers for holes were compared with 18 photoemission values from three groups, mostly of simple oxides on GaN. A change of insulator within one group's values was 0.63 eV off, against 1.03 eV for predicting no change, but among the metal oxides alone it was hardly better than predicting no change. Barriers for electrons failed the same check (1.6 eV off, no better than no change), and oxynitrides, the interface's own dipole and the other properties are unchecked.", "properties": {"barrier for holes": {"bar": "missed, with an error in a change of 0.63 eV, where 0.5 was allowed and predicting no change gives 1.03", "least_change_taken_as_resolved": "0.65 eV"}}, "failed": {"barrier for electrons": "an error in a change of 1.63 eV, against a bar of 0.50 and 1.60 for predicting no change"}}, "known_limit": "Against 12 measured cases on GaN and SiC, ten of this method's conduction edges were within about 0.8 eV, as often high as low. MgO's was about 3 eV too low, and that of an oxide of Al and Ti 1.5 eV too high. So a change in the barrier for electrons between insulators was no better than predicting none.", "caveats": ["By our own rule, a cell is partly crystallised if its cations' strongest Bragg peak is over half a perfect crystal's. Glassy ones have 0.15 to 0.4 of it, and some lie between.", "The hybrid's gaps of these glasses can miss those of real films by about 2 eV either way. Silica's is 9.9 eV against a measured 8.9 (Afanas'ev and Stesmans, 2000), and MgO's barriers on GaN are 2.3 eV for holes and 0.1 for electrons, against a measured 1.2 and 2.8 (Supardan and colleagues, 2019)."], "against_photoemission": "This very pair wasn't compared. In the check's HfO₂ on 4H-SiC, the insulator's conduction edge over the channel's valence edge is 0.23 eV above one group's measured value, and the barrier for holes is 0.57 eV above one group's measured value. Nitrogen moves the valence edge, and this design may miss by another amount.", "quench_ps": 13.8, "partly_crystallised": true, "strongest_bragg_peak_of_the_cations": 0.505, "barriers_ev": {"electrons": 0.13, "holes": 1.046}, "r2scan_gap_at_one_k_point_ev": 2.348, "largest_force_left_ev_angstrom": 0.083, "structure_from_learned_potential": {"lattice_angstrom": [[9.228, 5.328, 0.0], [-9.228, 5.328, 0.0], [0.0, 0.0, 43.868]], "sites_fractional": [["Si", 0.997, 0.509, 0.6226], ["Si", 0.1633, 0.8434, 0.6231], ["Si", 0.9987, 0.0077, 0.6258], ["Si", 0.1634, 0.3385, 0.6237], ["Si", 0.3293, 0.6783, 0.6247], ["Si", 0.3317, 0.1746, 0.6253], ["Si", 0.4952, 0.5048, 0.6247], ["Si", 0.6626, 0.8396, 0.6255], ["Si", 0.4985, 0.0062, 0.6256], ["Si", 0.6669, 0.339, 0.6255], ["Si", 0.8288, 0.672, 0.6262], ["Si", 0.8301, 0.1717, 0.6239], ["C", 0.1639, 0.6746, 0.6094], ["C", 0.3333, 0.0082, 0.6107], ["C", 0.164, 0.1717, 0.6104], ["C", 0.3295, 0.5071, 0.6107], ["C", 0.4984, 0.8394, 0.6105], ["C", 0.4992, 0.3392, 0.611], ["C", 0.6627, 0.6721, 0.6114], ["C", 0.8313, 0.0045, 0.6111], ["C", 0.6649, 0.1714, 0.6106], ["C", 0.8303, 0.5066, 0.61], ["C", 0.9944, 0.8397, 0.6108], ["C", 0.9972, 0.3389, 0.6103], ["Si", 0.1665, 0.6681, 0.5668], ["Si", 0.3339, 0.0018, 0.5675], ["Si", 0.1661, 0.1671, 0.5673], ["Si", 0.3329, 0.5013, 0.5674], ["Si", 0.4999, 0.8342, 0.5675], ["Si", 0.5, 0.3342, 0.5677], ["Si", 0.666, 0.6676, 0.5678], ["Si", 0.833, 0.0003, 0.5675], ["Si", 0.6661, 0.1673, 0.5675], ["Si", 0.8325, 0.5014, 0.5673], ["Si", 0.9985, 0.8343, 0.5676], ["Si", 0.9994, 0.3341, 0.5671], ["C", 0.1667, 0.5, 0.5531], ["C", 0.3333, 0.8333, 0.5531], ["C", 0.1667, 1.0, 0.5531], ["C", 0.3333, 0.3333, 0.5531], ["C", 0.5, 0.6667, 0.5531], ["C", 0.5, 0.1667, 0.5531], ["C", 0.6667, 0.5, 0.5531], ["C", 0.8333, 0.8333, 0.5531], ["C", 0.6667, 1.0, 0.5531], ["C", 0.8333, 0.3333, 0.5531], ["C", 0.0, 0.6667, 0.5531], ["C", 0.0, 0.1667, 0.5531], ["Si", 0.1667, 0.5, 0.5099], ["Si", 0.3333, 0.8333, 0.5099], ["Si", 0.1667, 1.0, 0.5099], ["Si", 0.3333, 0.3333, 0.5099], ["Si", 0.5, 0.6667, 0.5099], ["Si", 0.5, 0.1667, 0.5099], ["Si", 0.6667, 0.5, 0.5099], ["Si", 0.8333, 0.8333, 0.5099], ["Si", 0.6667, 1.0, 0.5099], ["Si", 0.8333, 0.3333, 0.5099], ["Si", 0.0, 0.6667, 0.5099], ["Si", 0.0, 0.1667, 0.5099], ["C", 0.1667, 0.6667, 0.4955], ["C", 0.3333, 0.0, 0.4955], ["C", 0.1667, 0.1667, 0.4955], ["C", 0.3333, 0.5, 0.4955], ["C", 0.5, 0.8333, 0.4955], ["C", 0.5, 0.3333, 0.4955], ["C", 0.6667, 0.6667, 0.4955], ["C", 0.8333, 0.0, 0.4955], ["C", 0.6667, 0.1667, 0.4955], ["C", 0.8333, 0.5, 0.4955], ["C", 0.0, 0.8333, 0.4955], ["C", 0.0, 0.3333, 0.4955], ["Si", 0.1667, 0.6667, 0.4525], ["Si", 0.3333, 0.0, 0.4525], ["Si", 0.1667, 0.1667, 0.4525], ["Si", 0.3333, 0.5, 0.4525], ["Si", 0.5, 0.8333, 0.4525], ["Si", 0.5, 0.3333, 0.4525], ["Si", 0.6667, 0.6667, 0.4525], ["Si", 0.8333, 0.0, 0.4525], ["Si", 0.6667, 0.1667, 0.4525], ["Si", 0.8333, 0.5, 0.4525], ["Si", 0.0, 0.8333, 0.4525], ["Si", 0.0, 0.3333, 0.4525], ["C", 1.0, 0.5, 0.4383], ["C", 0.1667, 0.8333, 0.4383], ["C", 0.0, 0.0, 0.4383], ["C", 0.1667, 0.3333, 0.4383], ["C", 0.3333, 0.6667, 0.4383], ["C", 0.3333, 0.1667, 0.4383], ["C", 0.5, 0.5, 0.4383], ["C", 0.6667, 0.8333, 0.4383], ["C", 0.5, 1.0, 0.4383], ["C", 0.6667, 0.3333, 0.4383], ["C", 0.8333, 0.6667, 0.4383], ["C", 0.8333, 0.1667, 0.4383], ["Si", 1.0, 0.5, 0.3951], ["Si", 0.1667, 0.8333, 0.3951], ["Si", 0.0, 0.0, 0.3951], ["Si", 0.1667, 0.3333, 0.3951], ["Si", 0.3333, 0.6667, 0.3951], ["Si", 0.3333, 0.1667, 0.3951], ["Si", 0.5, 0.5, 0.3951], ["Si", 0.6667, 0.8333, 0.3951], ["Si", 0.5, 1.0, 0.3951], ["Si", 0.6667, 0.3333, 0.3951], ["Si", 0.8333, 0.6667, 0.3951], ["Si", 0.8333, 0.1667, 0.3951], ["C", 0.1667, 0.6667, 0.3807], ["C", 0.3333, 0.0, 0.3807], ["C", 0.1667, 0.1667, 0.3807], ["C", 0.3333, 0.5, 0.3807], ["C", 0.5, 0.8333, 0.3807], ["C", 0.5, 0.3333, 0.3807], ["C", 0.6667, 0.6667, 0.3807], ["C", 0.8333, 0.0, 0.3807], ["C", 0.6667, 0.1667, 0.3807], ["C", 0.8333, 0.5, 0.3807], ["C", 0.0, 0.8333, 0.3807], ["C", 0.0, 0.3333, 0.3807], ["H", 0.1667, 0.6667, 0.3563], ["H", 0.3333, 0.0, 0.3563], ["H", 0.1667, 0.1667, 0.3563], ["H", 0.3333, 0.5, 0.3563], ["H", 0.5, 0.8333, 0.3563], ["H", 0.5, 0.3333, 0.3563], ["H", 0.6667, 0.6667, 0.3563], ["H", 0.8333, 0.0, 0.3563], ["H", 0.6667, 0.1667, 0.3563], ["H", 0.8333, 0.5, 0.3563], ["H", 0.0, 0.8333, 0.3563], ["H", 0.0, 0.3333, 0.3563], ["Si", 0.9982, 0.4966, 1.0], ["Si", 0.1696, 0.8307, 0.9971], ["Si", 0.0001, 0.9962, 0.9995], ["Si", 0.163, 0.331, 0.9997], ["Si", 0.3355, 0.6676, 0.0001], ["Si", 0.3323, 0.1637, 0.9993], ["Si", 0.5019, 0.4959, 0.0003], ["Si", 0.6676, 0.8282, 0.0009], ["Si", 0.4988, 0.9971, 0.9991], ["Si", 0.6655, 0.332, 0.0001], ["Si", 0.8343, 0.6628, 0.9988], ["Si", 0.8304, 0.1606, 0.0014], ["C", 0.1677, 0.6652, 0.0133], ["C", 0.3329, 0.9969, 0.0133], ["C", 0.1653, 0.1643, 0.0135], ["C", 0.3337, 0.4993, 0.0135], ["C", 0.5011, 0.8325, 0.0139], ["C", 0.4983, 0.3289, 0.0145], ["C", 0.6684, 0.6629, 0.0143], ["C", 0.8343, 0.9957, 0.0148], ["C", 0.6639, 0.1638, 0.0139], ["C", 0.8323, 0.4978, 0.0144], ["C", 0.0017, 0.8303, 0.0127], ["C", 0.9973, 0.3298, 0.0149], ["Si", 0.167, 0.6668, 0.057], ["Si", 0.3331, 0.9993, 0.0568], ["Si", 0.1662, 0.1661, 0.0571], ["Si", 0.3332, 0.5001, 0.0571], ["Si", 0.4999, 0.8333, 0.0574], ["Si", 0.4996, 0.3324, 0.0574], ["Si", 0.6674, 0.6659, 0.0574], ["Si", 0.8341, 0.9993, 0.0577], ["Si", 0.6657, 0.1662, 0.0573], ["Si", 0.833, 0.4998, 0.0573], ["Si", 0.0005, 0.8328, 0.0567], ["Si", 0.9996, 0.3329, 0.0576], ["C", 0.1667, 0.5, 0.0716], ["C", 0.3333, 0.8333, 0.0716], ["C", 0.1667, 1.0, 0.0716], ["C", 0.3333, 0.3333, 0.0716], ["C", 0.5, 0.6667, 0.0716], ["C", 0.5, 0.1667, 0.0716], ["C", 0.6667, 0.5, 0.0716], ["C", 0.8333, 0.8333, 0.0716], ["C", 0.6667, 1.0, 0.0716], ["C", 0.8333, 0.3333, 0.0716], ["C", 0.0, 0.6667, 0.0716], ["C", 0.0, 0.1667, 0.0716], ["Si", 0.1667, 0.5, 0.1148], ["Si", 0.3333, 0.8333, 0.1148], ["Si", 0.1667, 1.0, 0.1148], ["Si", 0.3333, 0.3333, 0.1148], ["Si", 0.5, 0.6667, 0.1148], ["Si", 0.5, 0.1667, 0.1148], ["Si", 0.6667, 0.5, 0.1148], ["Si", 0.8333, 0.8333, 0.1148], ["Si", 0.6667, 1.0, 0.1148], ["Si", 0.8333, 0.3333, 0.1148], ["Si", 0.0, 0.6667, 0.1148], ["Si", 0.0, 0.1667, 0.1148], ["C", 0.1667, 0.6667, 0.1292], ["C", 0.3333, 0.0, 0.1292], ["C", 0.1667, 0.1667, 0.1292], ["C", 0.3333, 0.5, 0.1292], ["C", 0.5, 0.8333, 0.1292], ["C", 0.5, 0.3333, 0.1292], ["C", 0.6667, 0.6667, 0.1292], ["C", 0.8333, 0.0, 0.1292], ["C", 0.6667, 0.1667, 0.1292], ["C", 0.8333, 0.5, 0.1292], ["C", 0.0, 0.8333, 0.1292], ["C", 0.0, 0.3333, 0.1292], ["Si", 0.1667, 0.6667, 0.1722], ["Si", 0.3333, 0.0, 0.1722], ["Si", 0.1667, 0.1667, 0.1722], ["Si", 0.3333, 0.5, 0.1722], ["Si", 0.5, 0.8333, 0.1722], ["Si", 0.5, 0.3333, 0.1722], ["Si", 0.6667, 0.6667, 0.1722], ["Si", 0.8333, 0.0, 0.1722], ["Si", 0.6667, 0.1667, 0.1722], ["Si", 0.8333, 0.5, 0.1722], ["Si", 0.0, 0.8333, 0.1722], ["Si", 0.0, 0.3333, 0.1722], ["C", 1.0, 0.5, 0.1864], ["C", 0.1667, 0.8333, 0.1864], ["C", 0.0, 0.0, 0.1864], ["C", 0.1667, 0.3333, 0.1864], ["C", 0.3333, 0.6667, 0.1864], ["C", 0.3333, 0.1667, 0.1864], ["C", 0.5, 0.5, 0.1864], ["C", 0.6667, 0.8333, 0.1864], ["C", 0.5, 1.0, 0.1864], ["C", 0.6667, 0.3333, 0.1864], ["C", 0.8333, 0.6667, 0.1864], ["C", 0.8333, 0.1667, 0.1864], ["Si", 1.0, 0.5, 0.2296], ["Si", 0.1667, 0.8333, 0.2296], ["Si", 0.0, 0.0, 0.2296], ["Si", 0.1667, 0.3333, 0.2296], ["Si", 0.3333, 0.6667, 0.2296], ["Si", 0.3333, 0.1667, 0.2296], ["Si", 0.5, 0.5, 0.2296], ["Si", 0.6667, 0.8333, 0.2296], ["Si", 0.5, 1.0, 0.2296], ["Si", 0.6667, 0.3333, 0.2296], ["Si", 0.8333, 0.6667, 0.2296], ["Si", 0.8333, 0.1667, 0.2296], ["C", 0.1667, 0.6667, 0.244], ["C", 0.3333, 0.0, 0.244], ["C", 0.1667, 0.1667, 0.244], ["C", 0.3333, 0.5, 0.244], ["C", 0.5, 0.8333, 0.244], ["C", 0.5, 0.3333, 0.244], ["C", 0.6667, 0.6667, 0.244], ["C", 0.8333, 0.0, 0.244], ["C", 0.6667, 0.1667, 0.244], ["C", 0.8333, 0.5, 0.244], ["C", 0.0, 0.8333, 0.244], ["C", 0.0, 0.3333, 0.244], ["H", 0.1667, 0.6667, 0.2684], ["H", 0.3333, 0.0, 0.2684], ["H", 0.1667, 0.1667, 0.2684], ["H", 0.3333, 0.5, 0.2684], ["H", 0.5, 0.8333, 0.2684], ["H", 0.5, 0.3333, 0.2684], ["H", 0.6667, 0.6667, 0.2684], ["H", 0.8333, 0.0, 0.2684], ["H", 0.6667, 0.1667, 0.2684], ["H", 0.8333, 0.5, 0.2684], ["H", 0.0, 0.8333, 0.2684], ["H", 0.0, 0.3333, 0.2684], ["O", 0.473, 0.6727, 0.7145], ["O", 0.6764, 0.8283, 0.9639], ["Hf", 0.1409, 0.7032, 0.6886], ["Zn", 0.6624, 0.1572, 0.7424], ["Hf", 0.3176, 0.5197, 0.6869], ["O", 0.0171, 0.7609, 0.8397], ["Hf", 0.2689, 0.2723, 0.8079], ["O", 0.9982, 0.9888, 0.9602], ["Hf", 0.5118, 0.0332, 0.8122], ["Hf", 0.4068, 0.8341, 0.9252], ["Hf", 0.8389, 0.7114, 0.8771], ["Hf", 0.9307, 0.3509, 0.6919], ["O", 0.3156, 0.438, 0.8984], ["O", 0.9923, 0.2028, 0.713], ["N", 0.208, 0.1119, 0.8935], ["O", 0.1273, 0.8128, 0.7752], ["N", 0.7991, 0.3342, 0.7249], ["Hf", 0.0374, 0.1193, 0.8753], ["N", 0.6638, 0.9922, 0.7233], ["O", 0.7413, 0.7679, 0.8401], ["N", 0.6385, 0.6378, 0.8995], ["N", 0.5056, 0.4905, 0.9615], ["O", 0.3862, 0.2792, 0.844], ["O", 0.3242, 0.9669, 0.8398], ["Hf", 0.4941, 0.4674, 0.8735], ["N", 0.3215, 0.6917, 0.664], ["O", 0.0777, 0.269, 0.7907], ["O", 0.3781, 0.8441, 0.7833], ["O", 0.0003, 0.0259, 0.6644], ["N", 0.2981, 0.5548, 0.7694], ["O", 0.9813, 0.673, 0.7189], ["O", 0.6602, 0.3333, 0.9623], ["N", 0.133, 0.5147, 0.7132], ["O", 0.6776, 0.342, 0.6622], ["Hf", 0.2403, 0.5333, 0.8686], ["O", 0.2028, 0.65, 0.8341], ["N", 0.2922, 0.3658, 0.7227], ["Hf", 0.1914, 0.7984, 0.8688], ["O", 0.878, 0.3842, 0.8345], ["O", 0.8363, 0.1751, 0.662], ["O", 0.835, 0.6513, 0.9606], ["N", 0.2411, 0.1017, 0.7851], ["O", 0.6883, 0.5063, 0.8488], ["O", 0.4817, 0.5017, 0.6624], ["Hf", 0.9742, 0.5732, 0.8108], ["O", 0.5011, 0.0011, 0.6625], ["Hf", 0.1746, 0.0062, 0.9347], ["Hf", 0.6506, 0.5912, 0.8106], ["N", 0.9922, 0.4943, 0.9615], ["N", 0.1593, 0.3393, 0.9607], ["Hf", 0.2051, 0.6809, 0.7552], ["O", 0.4287, 0.7487, 0.884], ["O", 0.6321, 0.9469, 0.9113], ["N", 0.0154, 0.5026, 0.7722], ["O", 0.0889, 0.0888, 0.8324], ["O", 0.5074, 0.1213, 0.7698], ["O", 0.051, 0.8183, 0.899], ["Hf", 0.1832, 0.1752, 0.6935], ["O", 0.5462, 0.8776, 0.83], ["O", 0.4995, 0.993, 0.9606], ["Hf", 0.737, 0.9189, 0.7625], ["O", 0.1543, 0.848, 0.6598], ["Zn", 0.8228, 0.7184, 0.705], ["Hf", 0.0607, 0.9293, 0.8037], ["N", 0.8144, 0.5896, 0.7895], ["Hf", 0.3994, 0.6849, 0.8068], ["Hf", 0.9713, 0.3179, 0.9388], ["Hf", 0.8214, 0.0077, 0.6925], ["Hf", 0.6474, 0.8567, 0.8685], ["Hf", 0.3399, 0.4924, 0.9425], ["O", 0.9986, 0.5167, 0.6605], ["O", 0.3196, 0.1836, 0.6623], ["Hf", 0.7389, 0.3552, 0.8751], ["O", 0.9057, 0.9402, 0.7836], ["N", 0.4174, 0.5548, 0.8391], ["Hf", 0.4753, 0.5255, 0.7458], ["O", 0.7392, 0.0896, 0.79], ["O", 0.5933, 0.7204, 0.7799], ["O", 0.2107, 0.0512, 0.7207], ["O", 0.3436, 0.9551, 0.9016], ["O", 0.3201, 0.1517, 0.962], ["N", 0.1672, 0.6319, 0.9009], ["N", 0.3042, 0.8377, 0.72], ["Hf", 0.0223, 0.6498, 0.9317], ["O", 0.8612, 0.9111, 0.8918], ["O", 0.4713, 0.4268, 0.787], ["Hf", 0.9089, 0.2173, 0.8207], ["Hf", 0.2993, 0.9994, 0.7535], ["Zn", 0.6588, 0.169, 0.9418], ["Hf", 0.8333, 0.5179, 0.7457], ["Hf", 0.121, 0.3749, 0.749], ["O", 0.0898, 0.3237, 0.855], ["Hf", 0.4809, 0.8626, 0.6954], ["O", 0.8168, 0.6661, 0.663], ["O", 0.8226, 0.0692, 0.8525], ["O", 0.9779, 0.1631, 0.9141], ["Zn", 0.6269, 0.4594, 0.6846], ["O", 0.3526, 0.6782, 0.9605], ["O", 0.7979, 0.269, 0.9077], ["Hf", 0.3943, 0.1403, 0.8741], ["O", 0.1631, 0.3401, 0.6619], ["N", 0.1749, 0.8307, 0.9573], ["N", 0.8417, 0.5452, 0.9013], ["N", 0.5478, 0.3224, 0.8979], ["Hf", 0.6647, 0.4964, 0.9328], ["N", 0.6592, 0.536, 0.726], ["O", 0.8389, 0.8849, 0.7245], ["Hf", 0.8117, 0.9748, 0.935], ["N", 0.8212, 0.1465, 0.9623], ["O", 0.5921, 0.1759, 0.8471], ["O", 0.6659, 0.8587, 0.6637]]}, "structure_after_r2scan": {"lattice_angstrom": [[9.228, 5.328, 0.0], [-9.228, 5.328, 0.0], [0.0, 0.0, 43.868]], "sites_fractional": [["Si", 0.9988, 0.5064, 0.6229], ["Si", 0.165, 0.8406, 0.6236], ["Si", 0.002, 0.0054, 0.6251], ["Si", 0.1656, 0.3357, 0.6237], ["Si", 0.3323, 0.6757, 0.6248], ["Si", 0.3342, 0.1722, 0.6251], ["Si", 0.4984, 0.5023, 0.6244], ["Si", 0.6652, 0.8372, 0.625], ["Si", 0.5007, 0.0036, 0.626], ["Si", 0.6686, 0.3363, 0.6256], ["Si", 0.8313, 0.6696, 0.6262], ["Si", 0.8323, 0.1694, 0.6239], ["C", 0.1659, 0.6724, 0.6097], ["C", 0.335, 0.0054, 0.611], ["C", 0.1667, 0.17, 0.6102], ["C", 0.3319, 0.5047, 0.6109], ["C", 0.5005, 0.8376, 0.6104], ["C", 0.5012, 0.3368, 0.6108], ["C", 0.6653, 0.6702, 0.6112], ["C", 0.8338, 0.0028, 0.6109], ["C", 0.6666, 0.1691, 0.6108], ["C", 0.8323, 0.5044, 0.6102], ["C", 0.9968, 0.8372, 0.6107], ["C", 0.9993, 0.337, 0.6105], ["Si", 0.1667, 0.6677, 0.567], ["Si", 0.3341, 0.0012, 0.5677], ["Si", 0.1666, 0.1668, 0.5672], ["Si", 0.3332, 0.501, 0.5675], ["Si", 0.5001, 0.8339, 0.5675], ["Si", 0.5004, 0.3337, 0.5677], ["Si", 0.6665, 0.6672, 0.5677], ["Si", 0.8333, 0.0, 0.5675], ["Si", 0.6663, 0.1668, 0.5676], ["Si", 0.8328, 0.5009, 0.5674], ["Si", 0.9988, 0.8337, 0.5675], ["Si", 0.9997, 0.3337, 0.5671], ["C", 0.1667, 0.5, 0.5531], ["C", 0.3333, 0.8333, 0.5531], ["C", 0.1667, 1.0, 0.5531], ["C", 0.3333, 0.3333, 0.5531], ["C", 0.5, 0.6667, 0.5531], ["C", 0.5, 0.1667, 0.5531], ["C", 0.6667, 0.5, 0.5531], ["C", 0.8333, 0.8333, 0.5531], ["C", 0.6667, 1.0, 0.5531], ["C", 0.8333, 0.3333, 0.5531], ["C", 0.0, 0.6667, 0.5531], ["C", 0.0, 0.1667, 0.5531], ["Si", 0.1667, 0.5, 0.5099], ["Si", 0.3333, 0.8333, 0.5099], ["Si", 0.1667, 1.0, 0.5099], ["Si", 0.3333, 0.3333, 0.5099], ["Si", 0.5, 0.6667, 0.5099], ["Si", 0.5, 0.1667, 0.5099], ["Si", 0.6667, 0.5, 0.5099], ["Si", 0.8333, 0.8333, 0.5099], ["Si", 0.6667, 1.0, 0.5099], ["Si", 0.8333, 0.3333, 0.5099], ["Si", 0.0, 0.6667, 0.5099], ["Si", 0.0, 0.1667, 0.5099], ["C", 0.1667, 0.6667, 0.4955], ["C", 0.3333, 0.0, 0.4955], ["C", 0.1667, 0.1667, 0.4955], ["C", 0.3333, 0.5, 0.4955], ["C", 0.5, 0.8333, 0.4955], ["C", 0.5, 0.3333, 0.4955], ["C", 0.6667, 0.6667, 0.4955], ["C", 0.8333, 0.0, 0.4955], ["C", 0.6667, 0.1667, 0.4955], ["C", 0.8333, 0.5, 0.4955], ["C", 0.0, 0.8333, 0.4955], ["C", 0.0, 0.3333, 0.4955], ["Si", 0.1667, 0.6667, 0.4525], ["Si", 0.3333, 0.0, 0.4525], ["Si", 0.1667, 0.1667, 0.4525], ["Si", 0.3333, 0.5, 0.4525], ["Si", 0.5, 0.8333, 0.4525], ["Si", 0.5, 0.3333, 0.4525], ["Si", 0.6667, 0.6667, 0.4525], ["Si", 0.8333, 0.0, 0.4525], ["Si", 0.6667, 0.1667, 0.4525], ["Si", 0.8333, 0.5, 0.4525], ["Si", 0.0, 0.8333, 0.4525], ["Si", 0.0, 0.3333, 0.4525], ["C", 1.0, 0.5, 0.4383], ["C", 0.1667, 0.8333, 0.4383], ["C", 0.0, 0.0, 0.4383], ["C", 0.1667, 0.3333, 0.4383], ["C", 0.3333, 0.6667, 0.4383], ["C", 0.3333, 0.1667, 0.4383], ["C", 0.5, 0.5, 0.4383], ["C", 0.6667, 0.8333, 0.4383], ["C", 0.5, 1.0, 0.4383], ["C", 0.6667, 0.3333, 0.4383], ["C", 0.8333, 0.6667, 0.4383], ["C", 0.8333, 0.1667, 0.4383], ["Si", 1.0, 0.5, 0.3951], ["Si", 0.1667, 0.8333, 0.3951], ["Si", 0.0, 0.0, 0.3951], ["Si", 0.1667, 0.3333, 0.3951], ["Si", 0.3333, 0.6667, 0.3951], ["Si", 0.3333, 0.1667, 0.3951], ["Si", 0.5, 0.5, 0.3951], ["Si", 0.6667, 0.8333, 0.3951], ["Si", 0.5, 1.0, 0.3951], ["Si", 0.6667, 0.3333, 0.3951], ["Si", 0.8333, 0.6667, 0.3951], ["Si", 0.8333, 0.1667, 0.3951], ["C", 0.1667, 0.6667, 0.3807], ["C", 0.3333, 0.0, 0.3807], ["C", 0.1667, 0.1667, 0.3807], ["C", 0.3333, 0.5, 0.3807], ["C", 0.5, 0.8333, 0.3807], ["C", 0.5, 0.3333, 0.3807], ["C", 0.6667, 0.6667, 0.3807], ["C", 0.8333, 0.0, 0.3807], ["C", 0.6667, 0.1667, 0.3807], ["C", 0.8333, 0.5, 0.3807], ["C", 0.0, 0.8333, 0.3807], ["C", 0.0, 0.3333, 0.3807], ["H", 0.1667, 0.6667, 0.3563], ["H", 0.3333, 0.0, 0.3563], ["H", 0.1667, 0.1667, 0.3563], ["H", 0.3333, 0.5, 0.3563], ["H", 0.5, 0.8333, 0.3563], ["H", 0.5, 0.3333, 0.3563], ["H", 0.6667, 0.6667, 0.3563], ["H", 0.8333, 0.0, 0.3563], ["H", 0.6667, 0.1667, 0.3563], ["H", 0.8333, 0.5, 0.3563], ["H", 0.0, 0.8333, 0.3563], ["H", 0.0, 0.3333, 0.3563], ["Si", 0.998, 0.4941, 0.0004], ["Si", 0.1689, 0.829, 0.9979], ["Si", 0.9996, 0.9947, 0.9998], ["Si", 0.1641, 0.33, 0.9996], ["Si", 0.3365, 0.6664, 0.0002], ["Si", 0.3326, 0.1621, 0.9998], ["Si", 0.5024, 0.4942, 0.0004], ["Si", 0.6682, 0.8276, 0.0008], ["Si", 0.4986, 0.9952, 0.9991], ["Si", 0.6656, 0.3297, 0.0004], ["Si", 0.8343, 0.661, 0.9992], ["Si", 0.831, 0.1592, 0.0012], ["C", 0.1682, 0.6633, 0.0136], ["C", 0.3336, 0.9958, 0.0137], ["C", 0.1656, 0.1631, 0.0136], ["C", 0.3345, 0.4981, 0.0137], ["C", 0.5016, 0.8314, 0.014], ["C", 0.4987, 0.3275, 0.0147], ["C", 0.6685, 0.6621, 0.0143], ["C", 0.8344, 0.9948, 0.0148], ["C", 0.6645, 0.1621, 0.0139], ["C", 0.8322, 0.4961, 0.0147], ["C", 0.001, 0.8291, 0.0131], ["C", 0.998, 0.328, 0.015], ["Si", 0.1671, 0.6664, 0.057], ["Si", 0.3333, 0.9991, 0.0569], ["Si", 0.1661, 0.1659, 0.057], ["Si", 0.3334, 0.4998, 0.0571], ["Si", 0.5, 0.8331, 0.0573], ["Si", 0.4996, 0.3321, 0.0574], ["Si", 0.6673, 0.6657, 0.0573], ["Si", 0.8341, 0.9992, 0.0576], ["Si", 0.6658, 0.1659, 0.0572], ["Si", 0.8329, 0.4994, 0.0574], ["Si", 0.0002, 0.8324, 0.0568], ["Si", 0.9996, 0.3324, 0.0575], ["C", 0.1667, 0.5, 0.0716], ["C", 0.3333, 0.8333, 0.0716], ["C", 0.1667, 1.0, 0.0716], ["C", 0.3333, 0.3333, 0.0716], ["C", 0.5, 0.6667, 0.0716], ["C", 0.5, 0.1667, 0.0716], ["C", 0.6667, 0.5, 0.0716], ["C", 0.8333, 0.8333, 0.0716], ["C", 0.6667, 1.0, 0.0716], ["C", 0.8333, 0.3333, 0.0716], ["C", 0.0, 0.6667, 0.0716], ["C", 0.0, 0.1667, 0.0716], ["Si", 0.1667, 0.5, 0.1148], ["Si", 0.3333, 0.8333, 0.1148], ["Si", 0.1667, 1.0, 0.1148], ["Si", 0.3333, 0.3333, 0.1148], ["Si", 0.5, 0.6667, 0.1148], ["Si", 0.5, 0.1667, 0.1148], ["Si", 0.6667, 0.5, 0.1148], ["Si", 0.8333, 0.8333, 0.1148], ["Si", 0.6667, 1.0, 0.1148], ["Si", 0.8333, 0.3333, 0.1148], ["Si", 0.0, 0.6667, 0.1148], ["Si", 0.0, 0.1667, 0.1148], ["C", 0.1667, 0.6667, 0.1292], ["C", 0.3333, 0.0, 0.1292], ["C", 0.1667, 0.1667, 0.1292], ["C", 0.3333, 0.5, 0.1292], ["C", 0.5, 0.8333, 0.1292], ["C", 0.5, 0.3333, 0.1292], ["C", 0.6667, 0.6667, 0.1292], ["C", 0.8333, 0.0, 0.1292], ["C", 0.6667, 0.1667, 0.1292], ["C", 0.8333, 0.5, 0.1292], ["C", 0.0, 0.8333, 0.1292], ["C", 0.0, 0.3333, 0.1292], ["Si", 0.1667, 0.6667, 0.1722], ["Si", 0.3333, 0.0, 0.1722], ["Si", 0.1667, 0.1667, 0.1722], ["Si", 0.3333, 0.5, 0.1722], ["Si", 0.5, 0.8333, 0.1722], ["Si", 0.5, 0.3333, 0.1722], ["Si", 0.6667, 0.6667, 0.1722], ["Si", 0.8333, 0.0, 0.1722], ["Si", 0.6667, 0.1667, 0.1722], ["Si", 0.8333, 0.5, 0.1722], ["Si", 0.0, 0.8333, 0.1722], ["Si", 0.0, 0.3333, 0.1722], ["C", 1.0, 0.5, 0.1864], ["C", 0.1667, 0.8333, 0.1864], ["C", 0.0, 0.0, 0.1864], ["C", 0.1667, 0.3333, 0.1864], ["C", 0.3333, 0.6667, 0.1864], ["C", 0.3333, 0.1667, 0.1864], ["C", 0.5, 0.5, 0.1864], ["C", 0.6667, 0.8333, 0.1864], ["C", 0.5, 1.0, 0.1864], ["C", 0.6667, 0.3333, 0.1864], ["C", 0.8333, 0.6667, 0.1864], ["C", 0.8333, 0.1667, 0.1864], ["Si", 1.0, 0.5, 0.2296], ["Si", 0.1667, 0.8333, 0.2296], ["Si", 0.0, 0.0, 0.2296], ["Si", 0.1667, 0.3333, 0.2296], ["Si", 0.3333, 0.6667, 0.2296], ["Si", 0.3333, 0.1667, 0.2296], ["Si", 0.5, 0.5, 0.2296], ["Si", 0.6667, 0.8333, 0.2296], ["Si", 0.5, 1.0, 0.2296], ["Si", 0.6667, 0.3333, 0.2296], ["Si", 0.8333, 0.6667, 0.2296], ["Si", 0.8333, 0.1667, 0.2296], ["C", 0.1667, 0.6667, 0.244], ["C", 0.3333, 0.0, 0.244], ["C", 0.1667, 0.1667, 0.244], ["C", 0.3333, 0.5, 0.244], ["C", 0.5, 0.8333, 0.244], ["C", 0.5, 0.3333, 0.244], ["C", 0.6667, 0.6667, 0.244], ["C", 0.8333, 0.0, 0.244], ["C", 0.6667, 0.1667, 0.244], ["C", 0.8333, 0.5, 0.244], ["C", 0.0, 0.8333, 0.244], ["C", 0.0, 0.3333, 0.244], ["H", 0.1667, 0.6667, 0.2684], ["H", 0.3333, 0.0, 0.2684], ["H", 0.1667, 0.1667, 0.2684], ["H", 0.3333, 0.5, 0.2684], ["H", 0.5, 0.8333, 0.2684], ["H", 0.5, 0.3333, 0.2684], ["H", 0.6667, 0.6667, 0.2684], ["H", 0.8333, 0.0, 0.2684], ["H", 0.6667, 0.1667, 0.2684], ["H", 0.8333, 0.5, 0.2684], ["H", 0.0, 0.8333, 0.2684], ["H", 0.0, 0.3333, 0.2684], ["O", 0.4831, 0.6655, 0.7134], ["O", 0.6789, 0.8293, 0.9639], ["Hf", 0.1508, 0.6989, 0.6883], ["Zn", 0.6943, 0.1448, 0.7456], ["Hf", 0.3247, 0.5143, 0.6862], ["O", 0.0049, 0.7482, 0.8412], ["Hf", 0.2914, 0.2655, 0.8071], ["O", 0.9969, 0.9869, 0.9607], ["Hf", 0.4733, 0.0264, 0.8134], ["Hf", 0.4045, 0.829, 0.9248], ["Hf", 0.835, 0.7079, 0.8781], ["Hf", 0.9415, 0.3462, 0.6918], ["O", 0.32, 0.4402, 0.8981], ["O", 0.0037, 0.1978, 0.7125], ["N", 0.2048, 0.1087, 0.8948], ["O", 0.1316, 0.8086, 0.7738], ["N", 0.8153, 0.3252, 0.7261], ["Hf", 0.0425, 0.1203, 0.8745], ["N", 0.6771, 0.9766, 0.7227], ["O", 0.7346, 0.7638, 0.8409], ["N", 0.6401, 0.6326, 0.9014], ["N", 0.506, 0.4884, 0.9616], ["O", 0.3814, 0.2791, 0.8468], ["O", 0.2972, 0.9548, 0.8424], ["Hf", 0.4982, 0.4713, 0.873], ["N", 0.3276, 0.687, 0.6642], ["O", 0.1131, 0.2703, 0.7897], ["O", 0.3653, 0.8286, 0.7857], ["O", 0.0078, 0.0209, 0.6634], ["N", 0.3135, 0.5568, 0.7682], ["O", 0.9934, 0.6614, 0.7199], ["O", 0.6601, 0.3283, 0.9626], ["N", 0.142, 0.5095, 0.7132], ["O", 0.6781, 0.3374, 0.6624], ["Hf", 0.2496, 0.5402, 0.8678], ["O", 0.1803, 0.6407, 0.8379], ["N", 0.3035, 0.3617, 0.7223], ["Hf", 0.1795, 0.7883, 0.8717], ["O", 0.8728, 0.3651, 0.8342], ["O", 0.8422, 0.1705, 0.662], ["O", 0.8365, 0.6477, 0.9611], ["N", 0.2883, 0.0879, 0.7917], ["O", 0.6897, 0.5044, 0.849], ["O", 0.487, 0.4979, 0.6621], ["Hf", 0.9774, 0.5555, 0.8124], ["O", 0.5055, 0.9959, 0.6629], ["Hf", 0.1726, 0.0029, 0.9358], ["Hf", 0.6701, 0.5939, 0.8096], ["N", 0.9896, 0.4871, 0.9619], ["N", 0.1617, 0.3404, 0.9606], ["Hf", 0.2077, 0.6709, 0.7555], ["O", 0.4314, 0.7567, 0.882], ["O", 0.6329, 0.9459, 0.9109], ["N", 0.0263, 0.4885, 0.7743], ["O", 0.0904, 0.0869, 0.8306], ["O", 0.5242, 0.1026, 0.7692], ["O", 0.0444, 0.8144, 0.9012], ["Hf", 0.1878, 0.1675, 0.6933], ["O", 0.5528, 0.8959, 0.828], ["O", 0.4988, 0.9888, 0.9607], ["Hf", 0.7773, 0.9181, 0.7608], ["O", 0.1554, 0.8425, 0.6604], ["Zn", 0.8435, 0.7168, 0.7052], ["Hf", 0.0857, 0.9181, 0.8074], ["N", 0.8201, 0.5708, 0.7896], ["Hf", 0.431, 0.6934, 0.8033], ["Hf", 0.9723, 0.3148, 0.9382], ["Hf", 0.8299, 0.002, 0.6909], ["Hf", 0.6536, 0.8719, 0.8658], ["Hf", 0.3422, 0.4912, 0.9421], ["O", 0.0032, 0.513, 0.6608], ["O", 0.324, 0.1795, 0.6622], ["Hf", 0.7375, 0.349, 0.8747], ["O", 0.9223, 0.9024, 0.7848], ["N", 0.4213, 0.5624, 0.839], ["Hf", 0.4843, 0.5223, 0.7448], ["O", 0.8094, 0.1017, 0.7821], ["O", 0.6133, 0.7248, 0.779], ["O", 0.2232, 0.0576, 0.7232], ["O", 0.3393, 0.9532, 0.9035], ["O", 0.3196, 0.149, 0.9625], ["N", 0.1801, 0.6375, 0.9042], ["N", 0.3139, 0.8306, 0.7205], ["Hf", 0.0206, 0.6455, 0.9336], ["O", 0.8608, 0.9119, 0.8908], ["O", 0.487, 0.4289, 0.7875], ["Hf", 0.9351, 0.2195, 0.8188], ["Hf", 0.3119, 0.99, 0.7523], ["Zn", 0.6589, 0.1631, 0.9418], ["Hf", 0.8385, 0.5066, 0.7459], ["Hf", 0.1301, 0.3668, 0.7482], ["O", 0.0984, 0.3253, 0.8546], ["Hf", 0.4922, 0.8582, 0.6953], ["O", 0.8199, 0.6622, 0.6631], ["O", 0.8287, 0.0728, 0.8502], ["O", 0.9793, 0.1613, 0.9134], ["Zn", 0.6363, 0.4629, 0.6843], ["O", 0.3556, 0.6758, 0.9611], ["O", 0.796, 0.2631, 0.9072], ["Hf", 0.3922, 0.1389, 0.8767], ["O", 0.1656, 0.3352, 0.662], ["N", 0.1714, 0.8274, 0.9585], ["N", 0.8451, 0.5398, 0.9011], ["N", 0.5486, 0.3216, 0.8986], ["Hf", 0.6646, 0.491, 0.9332], ["N", 0.6742, 0.5374, 0.7262], ["O", 0.8777, 0.8951, 0.7224], ["Hf", 0.8109, 0.9717, 0.9342], ["N", 0.824, 0.1452, 0.962], ["O", 0.5748, 0.1681, 0.8477], ["O", 0.6699, 0.8536, 0.6632]]}, "definitions": "The barrier for holes is the channel's valence edge less the insulator's, and that for electrons is the insulator's conduction edge less the channel's. By our own rule, the glass's valence edge passes over one filled level for every 20 anions, which in oxides usually puts it 0.2 to 0.7 eV under the highest, and with nitrogen can put it further. Its conduction edge passes over up to as many empty levels that are spread over fewer than ten atoms.", "run_times": ["r²SCAN and HSE06 on the channel's crystal (8 atoms): 8 s on 16 vCPUs (Intel Xeon).", "melt, quench and vibrations of the glass with PET-MAD, 6 runs (106 atoms): 1,632 to 2,166 s each on 4 vCPUs (AMD EPYC).", "r²SCAN relaxation of the glass in the DFT code, 6 runs (106 atoms): 338 to 755 s each on 16 vCPUs (Intel Xeon).", "levels of the glass in the DFT code, once with HSE06 and twice with dielectric-dependent PBE0, 6 runs (106 atoms): 759 to 1,312 s each on 16 vCPUs (Intel Xeon).", "melt and quench of the insulator on the channel with PET-MAD, 10 runs (279 atoms): 999 to 1,825 s each on 16 vCPUs (AMD EPYC).", "r²SCAN relaxation of the stack in the DFT code, 10 runs (375 atoms): 282 to 526 s each on 16 vCPUs (Intel Xeon)."]}